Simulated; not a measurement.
{"formula": "C8H20Cl2N2O3Pt", "space_group": "P-1", "property": "effective masses", "method": {"name": "r²SCAN+rVV10 without spin–orbit coupling or phonons, as the bare bands' conductivity masses, averaged over each edge's carriers at 300 K", "program": "The DFT code and BoltzTraP2 26.3.1"}, "notes": ["A carrier's mass is the harmonic mean over directions.", "The distance to the next band is the least at one k-point, among the states within 0.1 eV of the edge.", "A density-of-states mass gives the effective density of states at 300 K, and can lie under the conductivity mass where a band isn't parabolic.", "Values are capped at 50 mₑ. A heavier mass is only rough, and the interpolation's noise can make it far too light.", "Coordinates of k are in the reciprocal axes of the conventional cell.", "The remaining notes are on the crystal's structure and ground state.", "In a crystal of molecules, the gap in r²SCAN+rVV10 was typically 35 to 45% narrower than by G₀W₀ in our tests."], "values": {"electron_mass_mₑ": 3.6, "electron_masses_by_direction_mₑ": {"at 7° from b": 1.7, "at 14° from the normal to the bc plane": 4.3, "normal to the ab plane": "over 50"}, "electron_density_of_states_mass_mₑ": 3.8, "effective_density_of_conduction_states_at_300_K_per_cm3": 1.8e+20, "conduction_bottom_at": "zone-boundary point k = (0, 0, 0.5)", "distance_to_the_next_conduction_band_eV": 0.14, "hole_mass_mₑ": 23, "hole_masses_by_direction_mₑ": {"at 2° from [011]": 13, "at 25° from [110]": 24, "at 21° from a": "over 50"}, "hole_density_of_states_mass_mₑ": 11, "effective_density_of_valence_states_at_300_K_per_cm3": 8.9e+20, "valence_top_at": "zone-boundary point k = (0.5, −0.5, 0)", "distance_to_the_next_valence_band_eV": 0.0}, "structure": {"cell": {"a": 7.345, "b": 7.68, "c": 12.637, "alpha": 101.7, "beta": 97.64, "gamma": 109.58}, "sites": [["N", "2i", 0.0955, 0.0338, 0.1619], ["N", "2i", 0.3788, 0.4103, 0.2466], ["H", "2i", 0.0312, 0.9845, 0.2238], ["H", "2i", 0.0192, 0.9394, 0.0849], ["H", "2i", 0.0921, 0.6307, 0.4819], ["H", "2i", 0.0988, 0.8558, 0.4613], ["H", "2i", 0.0745, 0.3593, -0.0034], ["H", "2i", 0.3, 0.8434, 0.5494], ["H", "2i", 0.2551, 0.2858, 0.6424], ["H", "2i", 0.3274, 0.9402, 0.2042], ["H", "2i", 0.3325, 0.5134, 0.402], ["H", "2i", 0.3086, 0.4575, 0.5648], ["H", "2i", 0.3594, 0.0768, 0.1071], ["H", "2i", 0.3592, 0.2267, 0.3509], ["H", "2i", 0.3329, 0.2351, 0.5191], ["H", "2i", 0.3706, 0.6469, 0.0958], ["H", "2i", 0.3455, 0.5151, 0.7964], ["H", "2i", 0.3857, 0.6806, 0.3237], ["H", "2i", 0.3829, 0.3159, 0.9162], ["H", "2i", 0.4274, 0.2202, 0.7893], ["H", "2i", 0.4524, 0.3547, 0.092], ["H", "2i", 0.426, 0.7264, 0.7072], ["Pt", "2i", 0.0674, 0.2919, 0.1776], ["C", "2i", 0.0517, 0.8244, 0.6208], ["C", "2i", 0.1385, 0.7832, 0.5211], ["C", "2i", 0.3074, 0.0645, 0.1829], ["C", "2i", 0.3545, 0.3497, 0.5923], ["C", "2i", 0.4151, 0.2431, 0.2762], ["C", "2i", 0.429, 0.5701, 0.3487], ["C", "2i", 0.5061, 0.4722, 0.1666], ["C", "2i", 0.4862, 0.344, 0.8615], ["O", "2i", -0.0034, 0.6837, 0.6666], ["O", "2i", 0.0393, 0.9823, 0.6523], ["O", "2i", 0.1186, 0.2696, 0.0262], ["Cl", "2i", 0.0345, 0.5883, 0.1868], ["Cl", "2i", 0.2673, 0.8687, 0.8986]], "relaxed_in": "r²SCAN+rVV10", "starting_structure": "a measured one from the Crystallography Open Database"}, "ground_state": {"method": "r²SCAN+rVV10", "program": "dft", "energy_above_hull_meV_per_atom": 170, "magnetic_order": "none"}, "notes_on_the_results": {"notes": ["Electrons, whose edge lies at the zone-boundary point k = (0, 0, 0.5): 1.68 mₑ at 7° from b, 4.34 at 14° from the normal to the bc plane and 330 normal to the ab plane, with a harmonic mean of 3.63. Their density-of-states mass, with all bands and valleys, is 3.75 mₑ. At the edge's own wavevector, the next band lies 0.17 eV higher. Among the states within 0.1 eV of the edge, that vertical distance falls to about 0.14 eV.", "Holes, whose edge lies at the zone-boundary point k = (0.5, −0.5, 0): 13.2 mₑ at 2° from [011], 23.5 at 25° from [110] and 89 at 21° from a, with a harmonic mean of 23.2. Their density-of-states mass, with all bands and valleys, is 10.8 mₑ. At the edge's own wavevector, the next band lies 0.16 eV lower. Among the states within 0.1 eV of the edge, that vertical distance falls to zero."], "on_the_method": {"known_error": "We have no test on crystals of molecules or on bands as narrow as its electrons' and holes', whose masses depend strongly on the functional, and whose real carriers often hop as small polarons."}}, "run_times": {"this_property": ["r²SCAN+rVV10 single point with band energies, 5 runs (72 atoms, 18 k-points): from 29 s (bands at 46 k-points) to 92 s (bands at 320 k-points) on 16 vCPUs (Intel Xeon), summing to 5.0 min.", "BoltzTraP2, band interpolation and Boltzmann transport (72 atoms, 9 bands, 333 irreducible k-points): 3 s on 4 vCPUs (Intel Xeon).", "Together these used 81 vCPU-minutes."]}}